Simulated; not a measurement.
{"formula": "Hf2In3", "space_group": "P4/m", "property": "Bader charges", "method": {"name": "r²SCAN, with Bader's analysis of the density", "program": "our DFT code", "known_error": "In our tests on over 100 crystals, our DFT code's and VASP's mean charges of an element differed by 0.01 e in the median, and by about 0.3 e at most, in perchlorates, where our DFT code's match a calculation with all the electrons."}, "notes": ["Sites are numbered by element in the order of the structure's list, and are given only where an element's atoms differ by 0.05 e or more.", "A Bader charge is not an oxidation state: in a salt it's usually smaller, and in an alloy it also counts how the atoms share the space.", "Our own script averages the atoms' charges, and gives any maximum of the density on a bond between two like atoms of a non-metal or metalloid to those atoms.", "Electrons between the atoms, as in an electride, count as an atom's unless the density has a maximum there.", "The values leave out spin–orbit coupling."], "values": {"mean_charges_e": {"Hf": 0.91, "In": -0.61}, "charges_of_unlike_sites_e": {"In1": -0.44, "In2": -0.63, "In3": -0.64}, "mean_basin_volumes_Å3": {"Hf": 18.4, "In": 23.8}}, "structure": {"cell": {"a": 6.947, "c": 4.483}, "sites": [["Hf", "4j", 0.198, 0.3794, 0], ["In", "1a", 0, 0, 0], ["In", "1d", 0.5, 0.5, 0.5], ["In", "4k", 0.1046, 0.6856, 0.5]], "relaxed_in": "r²SCAN", "starting_structure": "a calculated one, made by putting other elements into a structure from the Materials Project or the Crystallography Open Database and relaxing it with the learned potential PET-OMat"}, "ground_state": {"method": "r²SCAN", "program": "our DFT code", "energy_above_hull_meV_per_atom": 3, "magnetic_order": "none"}, "run_times": {"this_property": ["Our DFT code, r²SCAN single point with Bader charges (10 atoms, 400 k-points): 41 s on 4 vCPUs (AMD EPYC)."]}}